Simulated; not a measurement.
{"formula": "Sc3MoO6", "space_group": "R-3", "property": "electronic permittivity and Born charges", "method": {"name": "HSE06 perturbation theory, with the ions held, on the structure from r²SCAN+U (U = 2.7 eV on Mo), in its magnetic order and averaged over that order's domains", "program": "our DFT code", "known_error": "In our tests of HSE06 on 15 magnetic insulators, beside four in which it gave no value or didn't finish, the electronic permittivity was typically 6% from the measured one, and no crystal's mean error was much over 10%, except in two compounds of Eu, whose values were 20 and 51% too high, but no tested crystal had a moment on a 4d or 5d metal."}, "notes": ["The indices and the reflectance, at normal incidence, hold well below the gap and above the vibrations, and the polarisability is by Clausius and Mossotti's relation. A single permittivity is a mean over directions, and the single index and the reflectance follow from the mean electronic permittivity. The principal indices are listed lowest first, and the birefringence is their spread.", "Tensors have x along a and y in the plane of a and b, and a Born tensor is that of the atom at its site's listed position, with a row for each direction of the field. An element's sites are numbered in the structure's order.", "The structure's stability wasn't tested in HSE06.", "The remaining notes are on the crystal's structure and ground state.", "In r²SCAN+U, our DFT code puts Mo₂O₃, of which our lists have no measured sample, 0.2 eV per Mo below a mixture of Mo and MoO₂, with the metal at its fitted energy. VASP, whose U acts on other orbitals, puts it 0.1 eV above. So the energy of a reaction in which trivalent Mo changes its valence is unsure by a few tenths of an eV per Mo, which can bear on the energy above the hull.", "The gap in r²SCAN+U may be too narrow, but a U on Mo or W can also open a gap in a crystal that is really a metal.", "r²SCAN+U can choose the wrong magnetic order, or give one to a crystal that really has none."], "values": {"electronic_permittivity": 4.36, "refractive_index": 2.09, "principal_refractive_indices": [2.084, 2.084, 2.095], "birefringence": 0.011, "reflectance_below_the_gap": 0.124, "electronic_polarisability_Å3_per_formula_unit": 15.2, "electronic_permittivity_tensor": [[4.34, 0, 0], [0, 4.34, 0], [0, 0, 4.39]], "born_charges_e": [{"site": "Sc", "mean": 3.8, "tensor": [[3.93, 0, 0.07], [0.04, 3.71, 0], [-0.1, -0.04, 3.76]]}, {"site": "Mo1", "mean": 2.81, "tensor": [[2.29, 0.02, 0], [-0.02, 2.29, 0], [0, 0, 3.85]]}, {"site": "Mo2", "mean": 2.9, "tensor": [[3.29, 0.15, 0], [-0.15, 3.29, 0], [0, 0, 2.11]]}, {"site": "O1", "mean": -2.39, "tensor": [[-1.95, 0.14, -0.11], [0.17, -2.35, 0.51], [0.02, 0.47, -2.86]]}, {"site": "O2", "mean": -2.36, "tensor": [[-2.4, 0.17, -0.25], [0.16, -2.8, 0.47], [-0.22, 0.49, -1.89]]}]}, "structure": {"cell": {"a": 8.915, "c": 10.51}, "sites": [["Sc", "18f", 0.0404, 0.2658, 0.2083], ["Mo", "3a", 0, 0, 0], ["Mo", "3b", 0, 0, 0.5], ["O", "18f", 0.0213, 0.218, 0.4005], ["O", "18f", 0.0273, 0.1875, 0.8674]], "relaxed_in": "r²SCAN+U (U = 2.7 eV on Mo)", "starting_structure": "a calculated one from the Alexandria database"}, "ground_state": {"method": "r²SCAN+U", "program": "our DFT code", "energy_above_hull_meV_per_atom": 18, "magnetic_order": "antiferromagnetic"}, "run_times": {"this_property": ["Our DFT code, HSE06 single point (40 atoms, 9 k-points, spin-polarised): 70 s on 16 vCPUs (AMD EPYC).", "Our DFT code, HSE06 DFPT permittivity and Born charges with their ground state (40 atoms, 9 k-points, spin-polarised): 15 min on 32 vCPUs (AMD EPYC).", "Together these used 8.4 vCPU-hours."]}}